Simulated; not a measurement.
{"formula": "TlO(OH)", "space_group": "Pmn2_1", "property": "refractive index and optical absorption", "method": {"name": "r²SCAN by independent particles, moved to HSE06's gap, without excitons, local fields, phonons or spin–orbit coupling", "program": "dft", "known_error": "In our tests on 54 crystals with direct gaps over 1.2 eV, it missed the refractive index measured below the gap by 3% on average, while Abbe numbers were about a quarter too high, and absorption near the edge was often only half the measured."}, "notes": ["The onsets share the error of HSE06's gap. In our tests on 150 semiconductors to which it gave 1 to 4 eV, HSE06 missed the measured gap by 0.3 eV on average, and was up to about 1 eV too narrow in ionic ones."], "caution": "Some of these results are doubtful; see the notes after them.", "structure": {"cell": {"a": 3.448, "b": 4.735, "c": 5.537}, "sites": [["Tl", "2a", 0, 0.2215, 0], ["O", "2a", 0, 0.0297, 0.3699], ["O", "2a", 0, 0.4855, 0.6372], ["H", "2a", 0, 0.316, 0.5261]], "relaxed_in": "r²SCAN", "starting_structure": "a calculated one, made by putting other elements into a structure from the Materials Project or the Crystallography Open Database and relaxing it with the learned potential PET-OMat"}, "values": {"refractive_index_at_long_wavelengths": 2.31, "electronic_permittivity": 5.33, "refractive_index_at_589_nm": 2.43, "refractive_index_at_589_nm_by_polarisation": {"along a": 2.44, "along b": 2.47, "along c": 2.37}, "birefringence_at_long_wavelengths": 0.073, "birefringence_at_589_nm": 0.105, "abbe_number": null, "onset_of_direct_absorption_at_1_per_μm_eV": 1.19, "onset_above_band_gap_eV": 0.02, "onset_of_direct_absorption_at_10_per_μm_eV": 2.72, "direct_absorption_at_589_nm_per_μm": 5.2, "efficiency_of_an_ideal_solar_cell_0.5_μm_thick_by_direct_absorption_percent": 31.2}, "ground_state": {"method": "r²SCAN", "program": "dft", "energy_above_hull_meV_per_atom": 0, "magnetic_order": "none"}, "notes_on_the_results": {"notes": ["Every transition is moved up by 0.72 eV, which makes the least direct gap 1.18 eV, as in HSE06. That is also its band gap, to within 0.02 eV.", "The transition across r²SCAN's least direct gap, at Γ, is weak: its Kane energy 2|p|²/m is 0.55 eV, as a mean over polarisations (0.55 along a, 0.00 along b and 1.1 along c). That is summed over the 3 transitions within about 0.03 eV of the lowest. The first transition at that point whose mean Kane energy is 1 eV or more lies 0.65 eV higher.", "Some polarisation reaches 1 per μm at 1.18 eV, and at 1.31 eV all of them do, a spread of 0.13 eV. By axis, it is first reached at 1.20 eV along a, 1.31 eV along b and 1.18 eV along c.", "Up to 8 eV, the mean ε₂, smoothed by 0.1 eV, has a peak of 4.6 at 5.4 eV.", "Light of 589 nm lies above the direct gap, so the index there is the real part of a complex one, which we haven't tested and which can change fast with the wavelength. The mean index doesn't rise from 656 nm to 486, where it is 2.45 and 2.43, so it has no Abbe number.", "Sunlight (AM1.5G) offers 41.3 mA/cm² above the band gap of 1.17 eV, of which a film 500 nm thick on a mirror, with no reflection at its front, absorbs 38.6. With only the radiative loss of a perfect absorber with that gap, a film's efficiency would be 31.2%. That is as uncertain as the absorption near the edge.", "The shift exceeds the gap that it corrects, so the strength of the absorption near the edge is uncertain. If p, d or f levels of Tl form a band edge, spin–orbit coupling mixes them, which can brighten a weak or forbidden transition, though not one that parity forbids, and can shrink the spread between polarisations.", "The remaining notes are on the crystal's structure and ground state.", "In r²SCAN, a gap as narrow as this crystal's is often half the real one, or less."]}, "run_times": {"this_property": ["HSE06 single point with band energies (8 atoms, 192 k-points, bands at 3 k-points): 13 s on 16 vCPUs (Intel Xeon 6975P-C).", "r²SCAN single point with independent-particle optics (8 atoms, 360 k-points, 180-point k-mesh for the optics, 48 bands, k·p interpolation between the k-points): 21 s on 4 vCPUs (AMD EPYC).", "r²SCAN single point with independent-particle optics (8 atoms, 360 k-points, 1 k-point for the optics, 10 empty bands): 11 s on 4 vCPUs (AMD EPYC).", "Together these used 5.6 vCPU-minutes."]}}